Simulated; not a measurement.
{"formula": "La2IrPd3Ge4", "space_group": "P4mm", "property": "Bader charges", "method": {"name": "r²SCAN, with Bader's analysis of the density", "program": "our DFT code", "known_error": "In our tests on over 100 crystals, our DFT code's and VASP's mean charges of an element differed by 0.01 e in the median, and by about 0.3 e at most, in perchlorates, where our DFT code's match a calculation with all the electrons."}, "notes": ["Sites are numbered by element in the order of the structure's list, and are given only where an element's atoms differ by 0.05 e or more.", "A Bader charge is not an oxidation state: in a salt it's usually smaller, and in an alloy it also counts how the atoms share the space.", "Our own script averages the atoms' charges, and gives any maximum of the density on a bond between two like atoms of a non-metal or metalloid to those atoms.", "Electrons between the atoms, as in an electride, count as an atom's unless the density has a maximum there.", "The values leave out spin–orbit coupling."], "structure": {"cell": {"a": 4.41, "c": 9.938}, "sites": [["La", "1a", 0, 0, 0], ["La", "1b", 0.5, 0.5, 0.4885], ["Ir", "1a", 0, 0, 0.3652], ["Pd", "1b", 0.5, 0.5, 0.1202], ["Pd", "2c", 0.5, 0, 0.7427], ["Ge", "1a", 0, 0, 0.6112], ["Ge", "1b", 0.5, 0.5, 0.8688], ["Ge", "2c", 0.5, 0, 0.2456]], "relaxed_in": "r²SCAN", "starting_structure": "a calculated one from the Materials Project"}, "values": {"mean_charges_e": {"La": 1.62, "Ir": -1.26, "Pd": -0.7, "Ge": 0.03}, "charges_of_unlike_sites_e": {"Pd1": -0.87, "Pd2": -0.61, "Ge1": 0.01, "Ge2": -0.09, "Ge3": 0.1}, "mean_basin_volumes_Å3": {"La": 21.3, "Ir": 23.0, "Pd": 20.0, "Ge": 16.9}}, "ground_state": {"method": "r²SCAN", "program": "our DFT code", "energy_above_hull_meV_per_atom": 4, "magnetic_order": "none"}, "run_times": {"this_property": ["Our DFT code, r²SCAN single point with Bader charges (10 atoms, 486 k-points): 48 s on 4 vCPUs (AMD EPYC)."]}}